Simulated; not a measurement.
{"formula": "KAgScCl5", "space_group": "C2/c", "property": "orbital make-up of the electronic states", "method": {"name": "r²SCAN+rVV10, with Löwdin's projections of the states", "program": "our DFT code", "known_error": "In our tests on 61 crystals, our DFT code and VASP agreed within 0.05 eV on a centre and 1 point on a share nine times in ten, but another choice of orbitals often changes a share by 10 to 60% of itself, and typically moves a centre by 0.1 eV, or by 0.3 for an early metal's d and 0.7 for a metal's p."}, "notes": ["Our DFT code projects the states on free atoms' orbitals, made orthogonal by Löwdin's method, and our own script averages over energy, so counts and shares are approximate.", "A shell's centre is the mean energy of the middle 80% of its filled states, over all its element's atoms, and its marks are the means around their 10% and 90% points. Its count includes its share of the bonds, so a formally empty shell has one too.", "Energies are from the valence-band top, and states are counted down to −12 eV, or −17 for K 3p, Sc 3d and Cl 3p. A shell may have gaps between its marks, so its centre is a mean and needn't be a level. Weight in a distant band can pull a mark far out, and the centre too.", "The shares of the highest filled and the lowest empty state are means over any states that are degenerate with them. Those within 0.3 eV can differ, since a flatter band nearby can outweigh that state.", "The rest of the states lies in shells that aren't named, such as most elements' outer s, or in no orbital, as between the atoms. Most metals' empty p shells aren't projected on, so their neighbours' counts and shares take in part of that weight.", "The d shell of Sc is wide enough to take in part of the neighbours' states, so its weight in the filled states can be too high.", "The remaining notes are on the crystal's structure and ground state.", "r²SCAN+rVV10 puts Cu's and Ag's filled d levels too high, so such a compound's gap is typically 1 to 2 eV too narrow, and can close."], "values": {"filled_shells": {"K 3p": {"electrons_per_atom": 6.0, "centre_eV": -12.17, "lower_mark_eV": -12.2, "upper_mark_eV": -12.1}, "Ag 4d": {"electrons_per_atom": 9.9, "centre_eV": -1.58, "lower_mark_eV": -3.4, "upper_mark_eV": -0.3}, "Sc 3d": {"electrons_per_atom": 1.5, "centre_eV": null, "lower_mark_eV": null, "upper_mark_eV": -1.2}, "Cl 3p": {"electrons_per_atom": 5.6, "centre_eV": -2.38, "lower_mark_eV": -3.7, "upper_mark_eV": -0.8}}, "shares_within_0.3_eV_of_the_valence_band_top_percent": {"Cl 3p": 50, "Ag 4d": 47, "Sc 3d": 2, "the rest": 2}, "shares_within_0.3_eV_of_the_conduction_band_bottom_percent": {"Sc 3d": 87, "Cl 3p": 6, "the rest": 7}, "shares_of_the_highest_filled_state_percent": {"Cl 3p": 55, "Ag 4d": 44, "the rest": 2}, "shares_of_the_lowest_empty_state_percent": {"Sc 3d": 86, "Cl 3p": 3, "the rest": 10}}, "structure": {"cell": {"a": 8.028, "b": 11.784, "c": 9.293, "beta": 105.87}, "sites": [["K", "4e", 0, 0.3555, 0.25], ["Ag", "4e", 0, 0.6655, 0.25], ["Sc", "4a", 0, 0, 0], ["Cl", "4e", 0, 0.0825, 0.25], ["Cl", "8f", 0.1158, 0.1853, 0.5997], ["Cl", "8f", 0.1963, 0.4364, 0.9734]], "relaxed_in": "r²SCAN+rVV10", "starting_structure": "a calculated one from the Alexandria database"}, "ground_state": {"method": "r²SCAN+rVV10", "program": "our DFT code", "energy_above_hull_meV_per_atom": 41, "magnetic_order": "none"}, "notes_on_the_results": {"notes": ["Part of Sc 3d lies far down, among the s bands, which pull its lower mark down to −11.5 eV, and can pull its centre too, which comes out at −3.45 eV, so neither is given as a value.", "The highest energy at which K 3p holds most of the states is −12.06 eV, and the next band begins 7.60 eV above that."]}, "run_times": {"this_property": ["Our DFT code, r²SCAN+rVV10 single point with density of states (16 atoms, 48 k-points, 567-point k-mesh for the density of states): 45 s on 16 vCPUs (Intel Xeon)."]}}